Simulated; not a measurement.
{"formula": "Cs(UO2)2(C2O4)2(OH)·H2O", "space_group": "P2_1/m", "property": "refractive index and optical absorption", "method": {"name": "r²SCAN+U by independent particles, moved to HSE06's gap, without excitons, local fields, phonons or spin–orbit coupling", "program": "dft", "known_error": "In our tests on 54 crystals with direct gaps over 1.2 eV, it missed the refractive index measured below the gap by 3% on average, while Abbe numbers were about a quarter too high, and absorption near the edge was often only half the measured."}, "notes": ["The onsets share the error of HSE06's gap.", "The remaining notes are on the crystal's structure and ground state.", "In our tests on UO₂, CeO₂ and CeF₃, the gap in r²SCAN+U was about 1 to 3 eV too narrow (against the measured gaps in Chen and Kaltsoyannis, J. Phys. Chem. C 126, 11426, 2022; Lukens et al., Chemical Science, 2023; and Itoh et al., Journal of Luminescence, 2009).", "With spin–orbit coupling a gap in r²SCAN+U is usually too narrow, so it needn't be nearer the real one than the gap without."], "caution": "Some of these results are doubtful; see the notes after them.", "values": {"refractive_index_at_long_wavelengths": 1.66, "electronic_permittivity": 2.74, "refractive_index_at_589_nm": 1.68, "refractive_index_at_589_nm_by_polarisation": {"along b": 1.63, "at 43° from a": 1.66, "at 35° from c": 1.76}, "birefringence_at_long_wavelengths": 0.111, "birefringence_at_589_nm": 0.125, "abbe_number": 34, "onset_of_direct_absorption_at_1_per_μm_eV": 4.29, "onset_above_band_gap_eV": 0.02, "onset_of_direct_absorption_at_10_per_μm_eV": 4.52, "direct_absorption_at_589_nm_per_μm": 0, "efficiency_of_an_ideal_solar_cell_0.5_μm_thick_by_direct_absorption_percent": 0.0}, "structure": {"cell": {"a": 5.544, "b": 13.851, "c": 9.503, "beta": 97.91}, "sites": [["Cs", "2e", 0.0686, 0.25, 0.1418], ["U", "4f", 0.2831, 0.5891, 0.2619], ["H", "2e", 0.4416, 0.25, 0.6411], ["H", "4f", 0.3333, 0.6956, 0.623], ["C", "4f", 0.0164, 0.5474, 0.5414], ["C", "4f", 0.4648, 0.0508, 0.0216], ["O", "2e", 0.5965, 0.25, 0.3217], ["O", "2e", 0.603, 0.25, 0.6943], ["O", "4f", -0.0033, 0.1245, 0.8379], ["O", "4f", 0.0692, 0.0517, 0.3439], ["O", "4f", 0.1277, 0.6136, 0.4863], ["O", "4f", 0.3412, 0.0558, 0.1221], ["O", "4f", 0.433, 0.0578, 0.6391], ["O", "4f", 0.4626, 0.6197, 0.0472]], "relaxed_in": "r²SCAN+U (U = 1 eV on uranium)", "starting_structure": "a calculated one from the Materials Project"}, "ground_state": {"method": "r²SCAN+U", "program": "dft", "energy_above_hull_meV_per_atom": 64, "magnetic_order": "none"}, "notes_on_the_results": {"notes": ["Every transition is moved up by 1.51 eV, which makes the least direct gap 4.28 eV, as in HSE06. That is also its band gap.", "The transition across r²SCAN+U's least direct gap, at Γ, is weak: its Kane energy 2|p|²/m is 0.10 eV, as a mean over polarisations. That is summed over the 7 transitions within about 0.03 eV of the lowest. The first transition at that point whose mean Kane energy is 1 eV or more lies 2.58 eV higher.", "Some polarisation reaches 1 per μm at 4.28 eV, and at 5.01 eV all of them do, a spread of 0.73 eV. The first polarisation lies at 29° from c and the last at 35° from a, 88° apart.", "Up to 11 eV, the mean ε₂, smoothed by 0.1 eV, has 8 peaks, of which the lowest in energy and the most prominent are 0.64 at 4.5 eV, 1.7 at 6.6 eV, 2.5 at 9.0 eV and 2.4 at 9.9 eV.", "Local fields, which are strong in a molecule or a molecular ion, would lower the index most along its bonds, and can halve the birefringence, though they hardly changed a carbonate's. With an empty 5f shell, the real absorption can begin far under HSE06's gap. UO₃'s begins about 1 eV under it (Wei et al., Chem. Sci. 16, 6744, 2025), and uranyl salts absorb from 2.5 eV (Skrodzki et al., Sci. Rep. 8, 11629, 2018), though our HSE06 gives UO₂F₂ a gap of 5.0 eV. If p, d or f levels of uranium form a band edge, spin–orbit coupling mixes them, which can brighten a weak or forbidden transition, though not one that parity forbids, and can shrink the spread between polarisations. r²SCAN+U misplaces the f levels of uranium, so the transitions from or to them are unreliable.", "Spin–orbit coupling, which is left out, narrows the least direct gap by 0.29 eV, and may move the onsets by as much.", "A uranyl group also absorbs light from about 2.5 eV (Skrodzki et al., 2018, Sci. Rep. 8, 11629), by an excitation within the group, which a band gap leaves out.", "The remaining notes are on the crystal's structure and ground state.", "The ground state's band edges weren't searched for again with spin–orbit coupling, so its gap with that may be too wide."]}, "run_times": {"this_property": ["HSE06 single point with band energies (48 atoms, 20 k-points, bands at 6 k-points): 9.4 min on 32 vCPUs (Intel Xeon).", "r²SCAN+U single point with independent-particle optics, 2 runs (48 atoms, 56 k-points): 1.8 min (1 k-point for the optics, 125 empty bands) and 54 min (198 empty bands, k·p interpolation between the k-points) on 16 vCPUs (Intel Xeon).", "Together these used 20 vCPU-hours."]}}